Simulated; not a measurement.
{"formula": "KCdPdCl6", "space_group": "C2", "property": "refractive index and optical absorption", "method": {"name": "r²SCAN+rVV10 by independent particles, moved to HSE06's gap, without excitons, local fields, phonons or spin–orbit coupling", "program": "dft", "known_error": "We have no test on magnets, and in our tests on 54 other crystals with direct gaps over 1.2 eV, it missed the refractive index measured below the gap by 3% on average."}, "notes": ["The onsets share the error of HSE06's gap. In our one test on a magnet of a 4d or 5d metal HSE06's gap was about 2 eV wider than the measured one, and in 44 magnetic insulators of 3d metals it missed by 0.7 eV on average.", "The remaining notes are on the crystal's structure and ground state.", "Without a U, the gap in r²SCAN+rVV10 of a compound with moments on an open d shell can be several times too narrow.", "r²SCAN+rVV10 can choose the wrong magnetic order, or give one to a crystal that really has none."], "caution": "Some of these results are doubtful; see the notes after them.", "values": {"refractive_index_at_long_wavelengths": 1.91, "electronic_permittivity": 3.65, "refractive_index_at_589_nm": 2.0, "refractive_index_at_589_nm_by_polarisation": {"at 49° from b": 1.92, "at 37° from c": 1.98, "at 31° from a": 2.08}, "birefringence_at_long_wavelengths": 0.073, "birefringence_at_589_nm": 0.169, "abbe_number": null, "onset_of_direct_absorption_at_1_per_μm_eV": 2.01, "onset_above_band_gap_eV": 0.05, "onset_of_direct_absorption_at_10_per_μm_eV": 3.21, "direct_absorption_at_589_nm_per_μm": 0.49, "efficiency_of_an_ideal_solar_cell_0.5_μm_thick_by_direct_absorption_percent": 10.1}, "structure": {"cell": {"a": 6.729, "b": 10.952, "c": 6.718, "beta": 92.68}, "sites": [["K", "2a", 0, 0, 0], ["Cd", "2b", 0, 0.676, 0.5], ["Pd", "2b", 0, 0.3294, 0.5], ["Cl", "4c", 0.1384, 0.483, 0.7032], ["Cl", "4c", 0.1666, 0.1826, 0.6999], ["Cl", "4c", 0.2041, 0.8161, 0.7323]], "relaxed_in": "r²SCAN+rVV10", "starting_structure": "a calculated one from the Alexandria database"}, "ground_state": {"method": "r²SCAN+rVV10", "program": "dft", "energy_above_hull_meV_per_atom": 64, "magnetic_order": "antiferromagnetic", "kind_of_order_is_decided_in_this_method": false}, "notes_on_the_results": {"notes": ["Every transition is moved up by 1.09 eV, which makes the least direct gap 2.01 eV, as in HSE06. The band gap in HSE06 is 1.96 eV, and without phonons nothing is absorbed between the two.", "The transition across r²SCAN+rVV10's least direct gap is forbidden or nearly so: its Kane energy 2|p|²/m is under 0.01 eV. No transition at that point up to 3.0 eV higher has a mean Kane energy of 1 eV.", "The polarisations' onsets lie close together: their spread, from where one reaches 1 per μm to where all do, is 0.02 eV.", "Up to 9 eV, the mean ε₂, smoothed by 0.1 eV, has 5 peaks, of which the lowest in energy and the most prominent are 0.35 at 2.2 eV, 2.9 at 3.7 eV, 4.0 at 5.3 eV and 2.9 at 8.0 eV.", "Light of 589 nm lies above the direct gap, so the index there is the real part of a complex one, which we haven't tested and which can change fast with the wavelength. The mean index rises by 0.0264 from 656 to 486 nm, for an Abbe number of 38.1, which doesn't count, since the crystal absorbs at or near those wavelengths.", "Sunlight (AM1.5G) offers 15.5 mA/cm² above the band gap of 1.96 eV, of which a film 500 nm thick on a mirror, with no reflection at its front, absorbs 6.7. With only the radiative loss of a perfect absorber with that gap, a film's efficiency would be 10.1%. That is as uncertain as the absorption near the edge.", "The shift exceeds the gap that it corrects, so the strength of the absorption near the edge is uncertain. Where that absorption is strong, the index is uncertain too, even at long wavelengths. In a magnet one shift for all transitions is crude, and those within an ion's own shell, which colour many such crystals, are missing.", "The remaining notes are on the crystal's structure and ground state.", "The magnetic order is undecided, since the lowest states are too close to rank with confidence.", "The gap depends on the order: in r²SCAN+rVV10 and on the same k-points, another state, with a net moment of 1.0 μB per formula unit, has a gap that is 0.07 eV narrower."]}, "run_times": {"this_property": ["HSE06 single point with band energies (18 atoms, 18 k-points, bands at 6 k-points, spin-polarised): 2.1 min on 16 vCPUs (Intel Xeon).", "r²SCAN+rVV10 single point with independent-particle optics (18 atoms, 90 k-points, 188 bands, k·p interpolation between the k-points, spin-polarised): 4.0 min on 16 vCPUs (Intel Xeon).", "r²SCAN+rVV10 single point with independent-particle optics (18 atoms, 90 k-points, 1 k-point for the optics, 38 empty bands, spin-polarised): 2.1 min on 16 vCPUs (Intel Xeon).", "Together these used 2.2 vCPU-hours."]}}